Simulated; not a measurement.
{"formula": "Na2LiVS4", "space_group": "Pmn2_1", "property": "band gap", "method": {"name": "HSE06, without phonons or spin–orbit coupling, but for the values that name the coupling", "program": "dft", "known_error": "We have no test on such crystals, and in our tests on other compounds of early transition metals HSE06 was usually wider than the measured gap, mostly an edge of absorption, by 0.4 to 1.0 eV."}, "structure": {"cell": {"a": 7.885, "b": 6.577, "c": 6.96}, "sites": [["Na", "4b", 0.2489, 0.2024, 0], ["Li", "2a", 0, 0.7702, 0.0693], ["V", "2a", 0, 0.2098, 0.5732], ["S", "2a", 0, 0.0794, 0.2876], ["S", "2a", 0, 0.9575, 0.7691], ["S", "4b", 0.2227, 0.3878, 0.6231]], "relaxed_in": "r²SCAN", "starting_structure": "a calculated one from the Alexandria database"}, "values": {"band_gap_eV": 2.21, "gap_type": "direct", "valence_top_at": "Γ", "conduction_bottom_at": "Γ", "least_direct_gap_eV": 2.21, "band_gap_with_spin_orbit_eV": 2.21}, "ground_state": {"method": "r²SCAN", "program": "dft", "energy_above_hull_meV_per_atom": 33, "band_gap_eV": 1.48, "magnetic_order": "none"}, "notes_on_the_results": {"notes": ["Spin–orbit coupling doesn't change the gap in r²SCAN on this structure, and so is taken not to change HSE06's."]}, "run_times": {"this_property": ["HSE06 single point with band energies (16 atoms, 54 k-points, bands at 6 k-points): 15 s on 16 vCPUs (AMD EPYC).", "r²SCAN+SOC single point with band energies (16 atoms, 36 k-points, with a search for the band edges over many further k-points): 27 s on 16 vCPUs (AMD EPYC).", "Together these used 11 vCPU-minutes.", "Of these, the runs added for a study of the band edges with spin–orbit coupling (methods run: r²SCAN+SOC) used 7.2 vCPU-minutes.", "A calculation may also rest on runs that weren't added for it."]}}